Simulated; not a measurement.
{"formula": "CsPbRhCl6", "space_group": "P312", "property": "electric field gradients and quadrupole couplings", "method": {"name": "r²SCAN+rVV10", "program": "dft", "known_error": "In our tests on 74 crystals, 83 quadrupole couplings of various elements lay typically 10% from the measured ones, and within 25% four times in five, though small ones can be far off."}, "notes": ["The gradients are for atoms at rest. Vzz is the tensor's principal value of largest size. A coupling is the size of eQVzz/h, for the isotope's tabulated quadrupole moment Q (Stone, IAEA, INDC(NDS)-0833, 2021).", "Spin–orbit coupling is left out, which can move the gradients at and beside Pb. In our tests it moved some heavy elements' by next to nothing, and Bi's in Bi₂Se₃ by over half.", "We haven't compared a gradient at Pb with measurement, so the known error doesn't cover it.", "The remaining notes are on the crystal's structure and ground state.", "In our tests on compounds of Rh, Ir, Pd, Pt or Au with oxygen or a halogen, the gap in r²SCAN+rVV10 was typically 30 to 50% narrower than HSE06's, which may itself be too wide."], "structure": {"cell": {"a": 6.911, "c": 7.347}, "sites": [["Cs", "1a", 0, 0, 0], ["Pb", "1d", "1/3", "2/3", 0.5], ["Rh", "1f", "2/3", "1/3", 0.5], ["Cl", "6l", 0.3931, 0.0576, 0.6901]], "relaxed_in": "r²SCAN+rVV10", "starting_structure": "a calculated one from the Alexandria database"}, "values": {"sites": {"Cs": {"Vzz_1e21_V_per_m2": -5.39, "asymmetry": 0.0, "isotope": "133Cs", "quadrupole_coupling_size_MHz": 0.447, "highest_NQR_line_MHz": 0.096}, "Pb": {"Vzz_1e21_V_per_m2": 13.6, "asymmetry": 0.0}, "Rh": {"Vzz_1e21_V_per_m2": 1.14, "asymmetry": 0.0}, "Cl": {"Vzz_1e21_V_per_m2": 17.2, "asymmetry": 0.47, "Vzz_axis": "towards a neighbouring Rh", "isotope": "35Cl", "quadrupole_coupling_size_MHz": 33.9, "highest_NQR_line_MHz": 17.6}}}, "ground_state": {"method": "r²SCAN+rVV10", "program": "dft", "energy_above_hull_meV_per_atom": 97, "magnetic_order": "none"}, "notes_on_the_results": {"notes": ["By Löwdin's projections, Cl's p orbital along the axis of Vzz holds 1.62 electrons, and the two across it 1.89 each on average. These counts move charge from anions to cations, so they compare only between sites with like neighbours, and to about 0.03 electron. In our tests such counts followed large changes of a gradient, but not always those of about 10%."]}, "run_times": {"this_property": ["r²SCAN+rVV10 single point with electric field gradients (9 atoms, 150 k-points): 24 s on 4 vCPUs (Intel Xeon).", "r²SCAN+rVV10 single point (9 atoms, 150 k-points): 26 s on 4 vCPUs (Intel Xeon).", "Together these used 3.3 vCPU-minutes."]}}